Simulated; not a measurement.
{"formula": "ZrSiO4", "space_group": "I4_1/amd", "property": "a dopant's or impurity's charge states, levels and formation energy", "of": {"defect": "Cr on Zr's site"}, "series": ["Guests on Zr's site in ZrSiO4 (I4_1/amd)", "Cr on Zr's site in different crystals"], "results": {"r²SCAN": {"method": {"name": "r²SCAN supercell at one k-point, searched from several starting structures in PBEsol, corrected for its size, and set against HSE06's band edges, with the energies of the states that are stable or nearly so from a larger supercell of 252 atoms", "program": "VASP 6.6.1 for the supercells and the alignment of the band edges, and our DFT code for the host's permittivities, gap in HSE06 and competing phases, with our own scripts for the search, the relaxations and the size correction", "known_error": "As it's run here, against 45 measured levels of 3d metals on a site (19 in Si or Ge), this method was 0.21 eV off on average, or 17% of the gap (101% at worst), and mostly too high, where guessing mid-gap is 24% off. Any that it didn't find in the gap (8) count as at its edge. That missed our pass mark, since it often mistook the change from one guest to another. As it's run here, 30 levels of 3d metals were 0.19 eV from measured ones on average, or 22% of their mean depth, and mostly too high. Any that it didn't find in the gap (1) count as at its edge. The tests of the method as it's run here weren't blind: the calculation, and our rules for which values count, were refined after results on those cases had been seen, though nothing was fitted to them. With earlier builds and no larger supercell, a blind test passed our mark on 28 levels of Ti to Cu, nearly all in tetrahedral semiconductors, whose depths were 0.18 eV from measured ones on average (21% of the mean depth), though both in gaps of over 3.5 eV were 0.8 eV too high. Formation energies were checked only for 8 interstitial 3d metals in Si, and were 0.43 eV (16%) from measured ones on average, and mostly too low.", "formation_energies": "They are VASP's, all lowered by 0.04 eV, which is our DFT code's difference from it on single points at a charge of −1, each with its own elements. That is because VASP's PAW files here are lighter."}, "values": {"host_band_gap_in_HSE06_eV": 6.45, "stable_charges": [2, 1, 0, -1, -2], "transition_levels": [{"charges": "+2/+1", "above_valence_band_eV": 0.36, "below_conduction_band_eV": 6.09}, {"charges": "+1/0", "above_valence_band_eV": 0.87, "below_conduction_band_eV": 5.58}, {"charges": "0/-1", "above_valence_band_eV": 1.88, "below_conduction_band_eV": 4.57}, {"charges": "-1/-2", "above_valence_band_eV": 4.78, "below_conduction_band_eV": 1.67}], "formation_energy_with_fermi_level_at_valence_band_top_eV": {"+2": 1.57, "+1": 1.92, "0": 2.79, "-1": 4.67, "-2": 9.46}, "formation_energy_with_fermi_level_in_mid_gap_eV": 1.45, "growth_for_these_energies": {"favours_the_defect": "most", "chemical_potentials_from_elements_at_0_K_eV": {"Cr": -4.49, "Zr": -9.29}, "in_equilibrium_with": ["O₂ gas at 1000 K and 1 bar", "solid Cr₂O₃ from the Materials Project", "solid SiO₂ from the Materials Project"]}, "unpaired_electrons": {"+2": 0, "+1": 1, "0": 2, "-1": 3, "-2": 4}, "capture_of_a_carrier": {"charge_before": 0, "captures": "electron", "zero_phonon_line_eV": 4.57, "relaxation_energy_eV": 1.31, "mean_phonon_energy_meV": 67, "huang_rhys_factor": 19.4, "classical_barrier_to_nonradiative_capture_eV": 2.03, "emission_peak_if_radiative_eV": 3.26, "emission_width_at_300_K_eV": 0.75}, "further_charges_may_be_stable": true}, "bader_charges": {"method": "Bader's partition of r²SCAN's density in our DFT code, on VASP's structures and spins, in units of e. They are usually much smaller than formal charges.", "by_the_cell's_charge": {"+2": {"guest": 2.25, "atom_that_it_replaces": 2.77, "nearest_neighbours": [{"element": "O", "count": 8, "mean_charge": -1.31, "in_the_perfect_crystal": -1.52}]}, "+1": {"guest": 2.21, "atom_that_it_replaces": 2.77, "nearest_neighbours": [{"element": "O", "count": 8, "mean_charge": -1.38, "in_the_perfect_crystal": -1.52}]}, "0": {"guest": 2.15, "atom_that_it_replaces": 2.77, "nearest_neighbours": [{"element": "O", "count": 7, "mean_charge": -1.44, "in_the_perfect_crystal": -1.52}]}, "−1": {"guest": 1.96, "atom_that_it_replaces": 2.77, "nearest_neighbours": [{"element": "O", "count": 6, "mean_charge": -1.5, "in_the_perfect_crystal": -1.52}]}, "−2": {"guest": 1.57, "atom_that_it_replaces": 2.77, "nearest_neighbours": [{"element": "O", "count": 8, "mean_charge": -1.54, "in_the_perfect_crystal": -1.52}]}}}, "second_code": {"method": "Our DFT code repeated the stable states in r²SCAN as single points on VASP's structures and spins, with its own PAW files and its own energies of the elements. It then searched each for a lower electronic state, with the spin free and the atoms held. The structures, the band edges, any change in a larger supercell and any hydrogen-like estimate are taken from the first calculation, so those aren't checked.", "levels_above_valence_band": {"(+2/+1)": {"VASP_eV": 0.36, "dft_eV": 0.35, "difference_as_percent_of_the_gap": -0.2}, "(+1/0)": {"VASP_eV": 0.87, "dft_eV": 0.86, "difference_as_percent_of_the_gap": -0.2}, "(0/−1)": {"VASP_eV": 1.88, "dft_eV": 1.85, "difference_as_percent_of_the_gap": -0.5}, "(−1/−2)": {"VASP_eV": 4.78, "dft_eV": 4.8, "difference_as_percent_of_the_gap": 0.2}}, "formation_energy_from_the_elements_in_mid_gap": {"VASP_eV": 6.29, "dft_eV": 6.25, "difference_as_percent": -0.7}, "search_by_charge": {"+2": "It found no state more than 0.05 eV lower.", "+1": "It found no state more than 0.05 eV lower.", "0": "It found no state more than 0.05 eV lower.", "−1": "It found no state more than 0.05 eV lower.", "−2": "It found no state more than 0.05 eV lower."}}, "g0w0": {"method": "Our DFT code ran G₀W₀ from r²SCAN, without spin–orbit coupling, on the host's own cell, with a k-mesh of 3×3×3, and on the defect's closed shells, with the supercell's 96 sites and one k-point. A closed shell's quasiparticle gives the level with the atoms held, and our own code corrects that for the cell's size, taking its charge as a point. VASP's energy of the relaxation that follows is added where an electron leaves, and subtracted where one arrives. A level that takes several electrons at once is the mean of its steps. These levels weren't converged in the cell's size or checked against measurements, and a d or f level can depend strongly on the functional from which G₀W₀ starts.", "host's_gap_eV": 7.19, "levels": {"(+2/+1)": {"r²SCAN's_level_as_percent_of_HSE06's_gap": 6, "doubt": "Our DFT code warned of this quasiparticle, or it mixes several of r²SCAN's orbitals.", "G₀W₀'s_level_above_its_valence_band_eV": 0.63, "as_percent_of_its_gap": 9, "steps": [{"from_charge": 2, "to_charge": 1, "G₀W₀'s_level_with_the_atoms_held_eV": 1.27, "r²SCAN's_relaxation_energy_eV": 0.61, "change_in_a_larger_supercell_eV": -0.03}]}}}}, "HSE06": {"method": {"name": "HSE06 supercell at one k-point, with the atoms relaxed from where r²SCAN left them after a search in PBEsol, and also from where the other hybrid did, and corrected for its size, with r²SCAN's changes of energy in a larger supercell of 252 atoms", "program": "Our DFT code, after the semilocal runs in VASP 6.6.1, with our own scripts for the search, the relaxations and the size correction", "known_error": "As it's run here, against 45 measured levels of 3d metals on a site (19 in Si or Ge), this method was 0.18 eV off on average, or 16% of the gap (101% at worst), where guessing mid-gap is 24% off. Any that it didn't find in the gap (7) count as at its edge. That missed our pass mark, since it often mistook the change from one guest to another. As it's run here, 30 levels of 3d metals were 0.18 eV from measured ones on average, or 21% of their mean depth. Any that it didn't find in the gap (5) count as at its edge. The tests of the method as it's run here weren't blind: the calculation, and our rules for which values count, were refined after results on those cases had been seen, though nothing was fitted to them."}, "values": {"host_band_gap_eV": 6.46, "stable_charges": [1, 0, -1, -2], "transition_levels": [{"charges": "+1/0", "above_valence_band_eV": 0.58, "below_conduction_band_eV": 5.87}, {"charges": "0/-1", "above_valence_band_eV": 1.3, "below_conduction_band_eV": 5.16}, {"charges": "-1/-2", "above_valence_band_eV": 4.37, "below_conduction_band_eV": 2.09}], "capture_of_a_carrier": {"charge_before": -2, "captures": "hole", "zero_phonon_line_eV": 4.37, "relaxation_energy_eV": 1.5, "mean_phonon_energy_meV": 61, "huang_rhys_factor": 24.4, "classical_barrier_to_nonradiative_capture_eV": 1.38, "emission_peak_if_radiative_eV": 2.87, "emission_width_at_300_K_eV": 0.78}}}, "DD-RSH-CAM": {"method": {"name": "DD-RSH-CAM supercell at one k-point, with the atoms relaxed from where r²SCAN left them after a search in PBEsol, and also from where the other hybrid did, and corrected for its size, with r²SCAN's changes of energy in a larger supercell of 252 atoms", "program": "Our DFT code, after the semilocal runs in VASP 6.6.1, with our own scripts for the search, the relaxations and the size correction", "known_error": "As it's run here, against 42 measured levels of 3d metals on a site (19 in Si or Ge), this method was 0.23 eV off on average, or 19% of the gap (89% at worst), where guessing mid-gap is 24% off. Any that it didn't find in the gap (7) count as at its edge. That missed our pass mark, since it often mistook the change from one guest to another. It gave no value for 3 more. As it's run here, 27 levels of 3d metals were 0.44 eV from measured ones on average, or 51% of their mean depth. We count that as a miss. Any that it didn't find in the gap (7) count as at its edge. It gave no value for 3 more, which may be the harder ones. The tests of the method as it's run here weren't blind: the calculation, and our rules for which values count, were refined after results on those cases had been seen, though nothing was fitted to them."}, "values": {"host_band_gap_eV": 8.0, "stable_charges": null, "transition_levels": [{"charges": "+2/+1", "above_valence_band_eV": 0.5, "below_conduction_band_eV": 7.5}, {"charges": "+1/-1", "above_valence_band_eV": 1.6, "below_conduction_band_eV": 6.4}, {"charges": "-1/-2", "above_valence_band_eV": 5.07, "below_conduction_band_eV": 2.92}, {"charges": "-2/-4", "above_valence_band_eV": null, "below_conduction_band_eV": null}], "capture_of_a_carrier": {"charge_before": -2, "captures": "hole", "zero_phonon_line_eV": 5.07, "relaxation_energy_eV": 1.55, "mean_phonon_energy_meV": 63, "huang_rhys_factor": 24.7, "classical_barrier_to_nonradiative_capture_eV": 2.01, "emission_peak_if_radiative_eV": 3.53, "emission_width_at_300_K_eV": 0.8}}}}, "formation_energy_from_the_elements_in_mid_gap": {"about": "The guest comes from its element at 0 K, and any atom that it replaces returns to its own, so no compound limits their chemical potentials. The Fermi level is in the middle of HSE06's gap, and each method has its own lowest charge there. The elements have r²SCAN's structures and magnetic orders in each method, but for weak moments and moves worth under 0.05 eV, and any change that r²SCAN found in a larger supercell is added in each. Unless it's noted otherwise, the r²SCAN and rev-vdW-DF2 values are VASP's, shifted by our DFT code's difference from it on single points in r²SCAN. The HSE06 value comes from the same code and supercells as its levels, with no dispersion forces. The rev-vdW-DF2 value comes from single points in VASP on r²SCAN's structures and spins, at each charge within 0.5 eV of the lowest in r²SCAN. HSE06's and rev-vdW-DF2's formation energies haven't been checked against measurements. HSE06's value rests on elemental Cr and Zr, and a hybrid is poorly suited to a magnetic metal.", "r²SCAN": {"program": "VASP, shifted towards our DFT code", "charge": -1, "energy_eV": 6.25}, "HSE06": {"program": "our DFT code", "charge": -1, "energy_eV": 6.03, "by_charge_with_fermi_level_at_valence_band_top_eV": {"+1": 7.38, "0": 7.96, "−1": 9.26, "−2": 13.63}}, "rev-vdW-DF2": {"program": "VASP, shifted towards our DFT code", "charge": -1, "energy_eV": 6.56}, "agreement": {"on_the_sign": "they agree", "spread_eV": 0.53, "spread_as_percent_of_the_mean_size": 8}}, "explaining_quantities": {"about": "These are for the first supercell, and the charges that came out stable, except those whose energy is only an estimate. Each functional relaxes from the last one's structure, and stops once it's predicted to gain under 8 meV more (16 in r²SCAN, after its first step), so distances may be a few hundredths of an Å off its own minimum, or still the last one's. One k-point can split bonds that should be equal, by as much as 6% for a soft centre in a narrow gap, and so a splitting of that size doesn't show a real distortion. A guest's move off its site may be false too. Orbitals are Kohn–Sham ones at the supercell's one k-point, which misses the band edges, and count from that functional's own valence-band top with no correction for the cell's charge, so they aren't transition levels. The nearest atoms needn't all be bonded.", "host_band_edges_on_r²SCAN's_structure_with_the_mean_potentials_aligned": {"r²SCAN": {"valence_band_top_eV": 0.0, "conduction_band_bottom_eV": 5.23}, "HSE06": {"valence_band_top_eV": -0.82, "conduction_band_bottom_eV": 5.63}}, "host_static_permittivity_in_r²SCAN_principal_values": [11.9, 12.6, 12.6], "r²SCAN": {"moments_and_shares": "within VASP's atomic spheres", "nearest_atoms_of_the_replaced_atom_Å": {"O": [2.13, 2.13, 2.13, 2.13, 2.28, 2.28, 2.28, 2.28]}, "by_charge": {"+2": {"nearest_atoms_Å": {"O": [1.94, 2.16, 2.16, 2.17, 2.17]}, "guest_off_its_site_Å": 0.0, "largest_move_of_a_host_atom_Å": 0.21, "the_cell's_moment_μB": 0, "highest_filled_orbital": {"eV": -0.02, "percent_on_the_guest": 1}, "lowest_empty_orbital": {"eV": 0.42, "percent_on_the_guest": 66}}, "+1": {"nearest_atoms_Å": {"O": [2.01, 2.01, 2.01, 2.01, 2.15, 2.15, 2.15, 2.15]}, "guest_off_its_site_Å": 0.0, "largest_move_of_a_host_atom_Å": 0.13, "the_cell's_moment_μB": 1, "moment_on_the_guest_μB": 1.45, "highest_filled_orbital": {"eV": 0.02, "percent_on_the_guest": 4}, "lowest_empty_orbital": {"eV": 0.83, "percent_on_the_guest": 58}}, "0": {"no_atom_moved_in_this_functional": true, "nearest_atoms_Å": {"O": [1.94, 2.05, 2.05, 2.05, 2.06, 2.11, 2.17, 2.78]}, "guest_off_its_site_Å": 0.22, "largest_move_of_a_host_atom_Å": 0.29, "the_cell's_moment_μB": 2, "moment_on_the_guest_μB": 1.99, "highest_filled_orbital": {"eV": 0.11, "percent_on_the_guest": 29}, "lowest_empty_orbital": {"eV": 1.5, "percent_on_the_guest": 70}}, "-1": {"nearest_atoms_Å": {"O": [1.99, 2.01, 2.02, 2.02, 2.14, 2.19, 2.77], "Si": [2.68]}, "guest_off_its_site_Å": 0.38, "largest_move_of_a_host_atom_Å": 0.17, "the_cell's_moment_μB": 3, "moment_on_the_guest_μB": 2.68, "highest_filled_orbital": {"eV": 0.86, "percent_on_the_guest": 72}, "lowest_empty_orbital": {"eV": 3.69, "percent_on_the_guest": 79}}, "-2": {"nearest_atoms_Å": {"O": [2.12, 2.12, 2.13, 2.13, 2.46, 2.46, 2.49, 2.49]}, "guest_off_its_site_Å": 0.02, "largest_move_of_a_host_atom_Å": 0.2, "the_cell's_moment_μB": 4, "moment_on_the_guest_μB": 3.42, "highest_filled_orbital": {"eV": 3.88, "percent_on_the_guest": 89}, "lowest_empty_orbital": {"eV": 5.25, "percent_on_the_guest": 1}}}}, "HSE06": {"moments_and_shares": "Hirshfeld's and Voronoi's, in our DFT code", "nearest_atoms_of_the_replaced_atom_Å": {"O": [2.14, 2.14, 2.14, 2.14, 2.27, 2.27, 2.27, 2.27]}, "by_charge": {"+1": {"nearest_atoms_Å": {"O": [2.0, 2.01, 2.06, 2.06, 2.12, 2.17], "Si": [2.79]}, "guest_off_its_site_Å": 0.25, "largest_move_of_a_host_atom_Å": 0.37, "the_cell's_moment_μB": 1, "moment_on_the_guest_μB": 2.08, "highest_filled_orbital": {"eV": 0.02, "percent_on_the_guest": 0}, "lowest_empty_orbital": {"eV": 1.62, "percent_on_the_guest": 2}}, "0": {"nearest_atoms_Å": {"O": [1.94, 2.04, 2.04, 2.06, 2.06, 2.12, 2.16, 2.78]}, "guest_off_its_site_Å": 0.23, "largest_move_of_a_host_atom_Å": 0.29, "the_cell's_moment_μB": 2, "moment_on_the_guest_μB": 2.1, "highest_filled_orbital": {"eV": 0.07, "percent_on_the_guest": 0}, "lowest_empty_orbital": {"eV": 2.82, "percent_on_the_guest": 65}}, "-1": {"nearest_atoms_Å": {"O": [1.98, 1.99, 2.03, 2.03, 2.17, 2.21, 2.78], "Si": [2.67]}, "guest_off_its_site_Å": 0.39, "largest_move_of_a_host_atom_Å": 0.18, "the_cell's_moment_μB": 3, "moment_on_the_guest_μB": 2.81, "highest_filled_orbital": {"eV": 0.28, "percent_on_the_guest": 39}, "lowest_empty_orbital": {"eV": 5.12, "percent_on_the_guest": 72}}, "-2": {"nearest_atoms_Å": {"O": [2.14, 2.14, 2.15, 2.15, 2.46, 2.46, 2.48, 2.48]}, "guest_off_its_site_Å": 0.01, "largest_move_of_a_host_atom_Å": 0.2, "the_cell's_moment_μB": 4, "moment_on_the_guest_μB": 3.66, "highest_filled_orbital": {"eV": 3.14, "percent_on_the_guest": 81}, "lowest_empty_orbital": {"eV": 6.46, "percent_on_the_guest": 0}}}}, "DD-RSH-CAM": {"moments_and_shares": "Hirshfeld's and Voronoi's, in our DFT code", "nearest_atoms_of_the_replaced_atom_Å": {"O": [2.14, 2.14, 2.14, 2.14, 2.27, 2.27, 2.27, 2.27]}, "by_charge": {"+2": {"is_settled": false, "nearest_atoms_Å": {"O": [1.96, 1.96, 2.05, 2.05, 2.11, 2.4], "Si": [2.75]}, "guest_off_its_site_Å": 0.28, "largest_move_of_a_host_atom_Å": 0.29, "the_cell's_moment_μB": 0, "moment_on_the_guest_μB": 2.24, "highest_filled_orbital": {"eV": -0.01, "percent_on_the_guest": 0}, "lowest_empty_orbital": {"eV": 3.45, "percent_on_the_guest": 1}}, "+1": {"is_settled": false, "nearest_atoms_Å": {"O": [1.94, 1.94, 2.05, 2.05, 2.27, 2.27, 2.7, 2.71]}, "guest_off_its_site_Å": 0.28, "largest_move_of_a_host_atom_Å": 0.35, "the_cell's_moment_μB": 1, "moment_on_the_guest_μB": 2.82, "highest_filled_orbital": {"eV": 0.04, "percent_on_the_guest": 0}, "lowest_empty_orbital": {"eV": 3.78, "percent_on_the_guest": 2}}, "-1": {"is_settled": false, "nearest_atoms_Å": {"O": [1.97, 1.99, 2.03, 2.04, 2.19, 2.23, 2.78], "Si": [2.66]}, "guest_off_its_site_Å": 0.39, "largest_move_of_a_host_atom_Å": 0.18, "the_cell's_moment_μB": 3, "moment_on_the_guest_μB": 2.85, "highest_filled_orbital": {"eV": 0.18, "percent_on_the_guest": 0}, "lowest_empty_orbital": {"eV": 7.23, "percent_on_the_guest": 72}}, "-2": {"is_settled": false, "nearest_atoms_Å": {"O": [2.16, 2.16, 2.17, 2.17, 2.45, 2.45, 2.47, 2.47]}, "guest_off_its_site_Å": 0.01, "largest_move_of_a_host_atom_Å": 0.2, "the_cell's_moment_μB": 4, "moment_on_the_guest_μB": 3.71, "highest_filled_orbital": {"eV": 2.4, "percent_on_the_guest": 77}, "lowest_empty_orbital": {"eV": 7.98, "percent_on_the_guest": 0}}, "-4": {"is_settled": false, "nearest_atoms_Å": {"O": [2.14, 2.15, 2.18, 2.18, 2.4, 2.42, 2.5, 2.51]}, "guest_off_its_site_Å": 0.04, "largest_move_of_a_host_atom_Å": 0.21, "the_cell's_moment_μB": 6, "moment_on_the_guest_μB": 3.71, "highest_filled_orbital": {"eV": 5.79, "percent_on_the_guest": 0}, "lowest_empty_orbital": {"eV": 7.91, "percent_on_the_guest": 0}}}}}, "structure": {"host": {"relaxed_in": "r²SCAN", "relaxed_by": "our DFT code", "origin_choice": 2, "cell": {"a": 6.623, "c": 5.988}, "sites": [["Zr", "4a", 0, 0.75, 0.125], ["Si", "4b", 0, 0.25, 0.375], ["O", "16h", 0, 0.066, 0.1958]], "starting_structure": "a measured one from the Crystallography Open Database"}, "defect_in_r²SCAN": {"supercell_vectors_Å": [[6.623, -6.623, 5.988], [6.623, 6.623, 5.988], [-6.623, -6.623, 5.988]], "the_16_nearest_atoms_from_the_guest_by_charge_Å": {"+2": [["O", 0.0, 1.88, 0.44], ["O", 1.88, 0.0, -0.43], ["O", -1.88, 0.0, -0.43], ["O", 0.0, -1.89, 0.43], ["O", 0.0, 1.17, -1.82], ["O", 1.17, 0.0, 1.82], ["O", -1.17, 0.0, 1.82], ["O", 0.0, -1.18, -1.82], ["Si", 0.0, 0.0, -2.96], ["Si", 0.0, 0.0, 2.96], ["Si", 3.2, 0.0, -1.49], ["Si", -3.2, 0.0, -1.49], ["Si", 0.0, 3.19, 1.5], ["Si", 0.0, -3.2, 1.49], ["Zr", 0.0, 3.34, -1.53], ["Zr", 3.34, 0.0, 1.53]], "+1": [["O", 0.0, -1.96, 0.42], ["O", 1.96, 0.0, -0.42], ["O", -1.97, 0.0, -0.42], ["O", 0.0, 1.97, 0.42], ["O", 1.17, 0.0, 1.8], ["O", 0.0, -1.17, -1.81], ["O", 0.0, 1.17, -1.8], ["O", -1.17, 0.0, 1.81], ["Si", 0.0, 0.0, -2.95], ["Si", 0.0, 0.0, 2.95], ["Si", 0.0, -3.22, 1.49], ["Si", 3.22, 0.0, -1.49], ["Si", -3.22, 0.0, -1.49], ["Si", 0.0, 3.22, 1.49], ["Zr", 0.0, -3.32, -1.49], ["Zr", 3.32, 0.0, 1.49]], "0": [["O", 0.0, 1.93, 0.26], ["O", -1.97, -0.13, -0.56], ["O", 1.97, -0.13, -0.56], ["O", -1.17, -0.09, 1.69], ["O", 1.17, -0.09, 1.69], ["O", 0.0, -2.1, 0.21], ["O", 0.0, 0.96, -1.95], ["O", 0.0, -1.53, -2.32], ["Si", 0.0, -0.11, 2.82], ["Si", 0.0, -0.17, -3.14], ["Si", 0.0, 3.17, 1.33], ["Zr", 0.0, 3.15, -1.66], ["Zr", -3.31, -0.13, 1.32], ["Zr", 3.31, -0.13, 1.32], ["Si", 0.0, -3.33, 1.29], ["Si", -3.2, -0.13, -1.65]], "-1": [["O", -1.19, 0.0, 1.6], ["O", 1.23, 0.0, 1.59], ["O", 0.01, 2.02, 0.06], ["O", 0.01, -2.02, 0.06], ["O", -2.0, 0.0, -0.76], ["O", 2.05, 0.0, -0.76], ["Si", 0.02, 0.0, 2.68], ["O", 0.02, 1.3, -2.44], ["O", 0.02, -1.31, -2.45], ["Si", 0.02, 0.0, -3.36], ["Si", 0.02, -3.26, 1.11], ["Si", 0.02, 3.26, 1.12], ["Zr", -3.28, 0.0, 1.1], ["Zr", 3.31, 0.0, 1.09], ["Si", -3.21, 0.0, -1.85], ["Si", 3.25, 0.0, -1.85]], "-2": [["O", 2.09, 0.0, -0.36], ["O", -2.09, 0.0, -0.36], ["O", 0.0, 2.09, 0.39], ["O", 0.0, -2.09, 0.39], ["O", 0.0, 1.31, -2.09], ["O", 0.0, -1.31, -2.08], ["O", 1.31, 0.0, 2.12], ["O", -1.31, 0.0, 2.12], ["Si", 0.0, 0.0, -3.0], ["Si", 0.0, 0.0, 3.03], ["Zr", 0.0, -3.26, -1.47], ["Zr", 0.0, 3.26, -1.47], ["Si", 3.27, 0.0, -1.46], ["Si", -3.27, 0.0, -1.46], ["Zr", 3.25, 0.0, 1.51], ["Zr", -3.26, 0.0, 1.5]]}}}, "notes": {"on all the methods": ["Charges from +2 to −4 were calculated, in a supercell of 96 atoms whose images lie 11.1 Å apart. There, at one mean-value k-point, away from Γ, VASP relaxed 87 defect structures with PBEsol, and then, with r²SCAN, the best at each charge that the defect held. A relaxation stops, often at its first step in the second functional, once it is predicted to gain under 4 meV more in the first or 8 meV in the second (16 after its first step), and that gain is counted. One that runs out of steps may have up to 50 meV left. The size correction (after Kumagai and Oba) uses a static permittivity of 11.9 to 12.6 by axis. Of the structures in PBEsol, 28 began from random distortions, at charges of +2, +1, 0, −1 and −2. Where PBEsol left other forms near the best there, the lowest few were relaxed in r²SCAN too. Last, 13 in PBEsol began from the best structure of a nearby charge. That stage found no clearly lower state that is counted.", "Only the nearest neighbours are listed, so longer bonds may be left out.", "Every value leaves out spin–orbit coupling, which in r²SCAN hardly changes the host's gap.", "The host was relaxed with its symmetry kept. On a coarser k-mesh that both codes took, VASP's gap with the supercell's PAW files differs from our DFT code's in HSE06 by +0.007 eV (+0.1%), and in DD-RSH-CAM by +0.024 eV (+0.3%).", "DD-RSH-CAM's share of exact exchange comes from the electronic permittivity in r²SCAN, and wasn't made self-consistent. Fitted to the screening in the random-phase approximation on r²SCAN's bands, its inverse range is 1.47 Å⁻¹.", "The search can still miss a lower structure. In 91 settled defects of a random sample, twelve further random starting structures at each charge that they held lowered the least energy at some Fermi level by over 0.1 eV in 11, in r²SCAN's first supercell. The median of those falls was 0.4 eV (17% of the gap), and the largest 1.9 eV. Counting unstable charges too, 27 of 424 states fell by over 0.1 eV. This record's values include no such further random structures.", "To scale any error here, 0.1 eV is 1.6% of this crystal's gap in HSE06. The tests and other runs of ours that the methods' notes cite mostly used earlier builds of the programs."], "on r²SCAN": ["At a charge of −4, HSE06's search found another spin lower, by up to 3.68 eV. That may not have been run or counted in r²SCAN, so its energy there may be too high, and a level wrong or missing.", "Aligned by the mean electrostatic potential, HSE06's valence-band top lies 0.82 eV below r²SCAN's, and its conduction-band bottom 0.40 eV above r²SCAN's, whose gap is 5.23 eV with the supercell's settings. Unless it is said below, a deep level stays put while those edges move, so its depth changes by that edge's shift.", "With r²SCAN, VASP also relaxed the states that are stable or nearly so in a larger supercell, of 252 atoms whose images lie 14.5 Å apart, and corrected them likewise. That changed their energies by −0.01 eV at +2, −0.04 eV at +1, −0.04 eV at 0, −0.02 eV at −1 and +0.01 eV at −2. The results include those changes, while the structures and the relaxation that follows a capture are the first cell's. Any other charge takes the change of the nearest one that was repeated. Counting from the valence-band top, the first cell alone gave (+2/+1) at 0.39 eV; (+1/0) at 0.88 eV; (0/−1) at 1.86 eV; (−1/−2) at 4.74 eV.", "At a charge of +1, with one unpaired electron and 73% of the atoms' spin on one Cr, it has 8 O at 2.01 to 2.15 Å, where Zr had 8 O at 2.14 to 2.27 Å. At a charge of 0, with two unpaired electrons and 88% of the atoms' spin on one Cr, it has 7 O at 1.94 to 2.17 Å, where Zr had 8 O at 2.14 to 2.27 Å (of which 1 O is now 2.78 Å away). At a charge of −1, with three unpaired electrons and 97% of the atoms' spin on one Cr, it has 6 O at 1.99 to 2.19 Å, where Zr had 8 O at 2.14 to 2.27 Å (of which 2 O are now 2.77 Å away), and lies 0.4 Å off the site. At a charge of −2, with four unpaired electrons and 97% of the atoms' spin on one Cr, it has 8 O at 2.12 to 2.49 Å, where Zr had 8 O at 2.14 to 2.27 Å.", "At a charge of 0 the defect can capture an electron from the conduction-band bottom, which frees 4.57 eV. The atoms then move, by 2.8 amu^½ Å in mass-weighted distance, and give 1.31 eV to phonons, so the emission peaks at 3.26 eV. Of that relaxation, 0.35 eV is the correction for the cell's size, mostly for the ions' polarisation beyond it. The motion and its forces are only those within the cell. By the forces that set off that motion, the phonons' mean energy is 67 meV, and so the Huang–Rhys factor is 19. That makes the band 0.70 eV wide at half its height in the cold, and 0.75 eV at 300 K. The two states' parabolas cross 2.0 eV up, which is the classical barrier to capture without light. Any error in HSE06's gap passes into these energies. Stiff modes rule the phonons' mean energy, so the Huang–Rhys factor is a lower bound. This isn't the light of a transition within Cr's own d or f shells, which wasn't calculated. The electron is taken from its band's edge, though by this method it first traps itself in this crystal, by 0.57 eV, which would lower the zero-phonon line by as much. In our tests of an earlier version of this method in GaN, emission peaks were 0.15 to 0.9 eV too low, or 4 to 26% of its gap.", "At a charge of 0 and −2 at least one starting structure didn't settle, or moved atoms too far out for this cell, and is left out. Where Cr has a partly filled d or f shell, its levels are less sure, since r²SCAN misplaces such a shell.", "No formation energy is given at a charge of −4, where the spin that lay lowest in PBEsol had some of its charge in a band, so that the one that was kept may be an excited state.", "O₂ is taken as no richer than at 1000 K and 1 bar, and all else is at 0 K. With the Fermi level less than 1.78 eV below the conduction-band bottom its energy is below zero, so it would form until it had pushed the Fermi level back.", "The level (+2/+1) lies inside r²SCAN's own valence band, and would leave the gap if it moved with that edge to HSE06's. By this method, the last hole at a charge of +2 is bound hardly more deeply, if at all, than one that traps itself in the perfect crystal, which gains 0.32 eV with its self-interaction avoided. So it may belong or pass to the host, and that charge may not be stable. HSE06 often makes so wide a gap too narrow, by a few tenths of an eV or, in the widest, by over 2 eV, so levels may lie further from one edge or both than is given, and one just inside the true gap may be missed. The edges' error also passes into the formation energies of charged states, and of those with a shallow or localised carrier.", "The chemical potentials rest on energies at 0 K in r²SCAN, by our DFT code, of the elements, the host and any competing phases, each relaxed within its symmetry and searched for lower magnetic states in small cells. Those phases were picked from lists of known and predicted crystals by earlier calculations and learned potentials' estimates, so one may have been missed. Unmeasured cells that seem to be only the host with a little of the guest weren't counted."], "on HSE06": ["Our DFT code then relaxed the perfect cell and nine of the defect's structures in HSE06, on the same lattice. The perfect cell's atoms moved by up to 0.01 Å, which gained 0.01 eV, and the defect's structures were given the same moves beforehand. The valence-band top and the gap of 6.46 eV are HSE06's by our DFT code for the crystal's own cell, whose atoms were relaxed likewise, but on a k-mesh and with its symmetry kept. That widened the gap by 0.01 eV.", "At each structure's end our DFT code searched for a lower electronic state, with the net spin free. The atoms were held in that search, so it can miss a state that is lower only once they have moved. At a charge of −4 the state that counts is that search's, with six unpaired electrons, and lies 3.68 eV below the state with no net spin from which the search began, which is part of its gain on relaxing.", "At a charge of +2 the defect was also relaxed from the structure and spin that it has in DD-RSH-CAM, which gave the state that counts, whose gain on relaxing is from there. At a charge of +1 the defect was also relaxed from the structure and spin that it has in DD-RSH-CAM, which gave the state that counts, whose gain on relaxing is from there.", "With r²SCAN, VASP also relaxed the states that are stable or nearly so in a larger supercell, of 252 atoms whose images lie 14.5 Å apart, and corrected them likewise. That changed their energies by −0.01 eV at +2, −0.04 eV at +1, −0.04 eV at 0, −0.02 eV at −1 and +0.01 eV at −2. HSE06 wasn't run in that cell, and its energies at those charges are given the same changes. Any other charge takes the change of the nearest one that was repeated.", "As the Fermi level rises through the gap, the defect's charge goes from +1 to 0, then −1, then −2. (+1/0) lies 0.58 eV above the valence-band top and 5.87 eV below the conduction-band bottom. (0/−1) lies 1.30 eV above the valence-band top and 5.16 eV below the conduction-band bottom. (−1/−2) lies 4.37 eV above the valence-band top and 2.09 eV below the conduction-band bottom.", "Counting from the valence-band top, the study from r²SCAN's energies, in HSE06's gap of 6.45 eV on r²SCAN's structure, has (+2/+1) at 0.36 eV; (+1/0) at 0.87 eV; (0/−1) at 1.88 eV; (−1/−2) at 4.78 eV.", "At a charge of 0, with two unpaired electrons and 89% of the atoms' spin on one Cr, it has 7 O at 1.94 to 2.16 Å, where Zr had 8 O at 2.14 to 2.27 Å (of which 1 O is now 2.78 Å away). At a charge of −1, with three unpaired electrons and 94% of the atoms' spin on one Cr, it has 6 O at 1.98 to 2.21 Å, where Zr had 8 O at 2.14 to 2.27 Å (of which 2 O are now 2.78 Å away), and lies 0.4 Å off the site. At a charge of −2, with four unpaired electrons and 92% of the atoms' spin on one Cr, it has 8 O at 2.14 to 2.48 Å, where Zr had 8 O at 2.14 to 2.27 Å.", "The defect's own relaxation in HSE06 gained 0.09 eV at +2, 0.85 eV at +1, 0.01 eV at 0, 0.01 eV at −1, 0.01 eV at −2 and 4.31 eV at −4.", "At a charge of −2 the defect can capture a hole from the valence-band top, which frees 4.37 eV. The atoms then move, by 3.3 amu^½ Å in mass-weighted distance, and give 1.50 eV to phonons, so the emission peaks at 2.87 eV. Of that relaxation, 0.33 eV is the correction for the cell's size, mostly for the ions' polarisation beyond it. The motion and its forces are only those within the cell. By the forces that set off that motion, the phonons' mean energy is 61 meV, and so the Huang–Rhys factor is 24. That makes the band 0.71 eV wide at half its height in the cold, and 0.78 eV at 300 K. The two states' parabolas cross 1.4 eV up, which is the classical barrier to capture without light. Any error in HSE06's gap passes into these energies. Stiff modes rule the phonons' mean energy, so the Huang–Rhys factor is a lower bound. This isn't the light of a transition within Cr's own d or f shells, which wasn't calculated. This hybrid's light, as it's calculated here, wasn't checked against measurement.", "At a charge of 0 and −2 at least one starting structure didn't settle, or moved atoms too far out for this cell, and is left out. Where Cr has a partly filled d or f shell, its levels are less sure, since its starting structures and spins come from semilocal functionals, and a hybrid too can misplace such a shell.", "These further numbers aren't settled. Another state at a charge of −4 isn't counted, since a carrier is held only weakly or loosely, and a distortion that wasn't calculated might trap it. If it is counted, then by HSE06's own states, at +2, +1, 0, −1, −2 and −4, the uncounted state at a charge of −4 misses being stable by 0.39 eV. The energy of so spread an electron depends on the cell. At its one k-point, the perfect crystal's lowest empty level lies 0.02 eV above the conduction-band bottom, and the electron gains up to 0.12 eV by exchange with itself.", "HSE06 often makes so wide a gap too narrow, by a few tenths of an eV or, in the widest, by over 2 eV, so levels may lie further from one edge or both than is given, and one just inside the true gap may be missed.", "The search can miss holes that are trapped on separate anions, and the hybrid was given a further start for them only where its notes say so, on one choice of atoms. So a state with several holes may lie lower than any here, by some tenths of an eV or more, which would move or add levels on the valence band's side."], "on DD-RSH-CAM": ["Our DFT code then relaxed the perfect cell and eight of the defect's structures in DD-RSH-CAM, on the same lattice. The perfect cell's atoms moved by up to 0.01 Å, which gained 0.12 eV, and the defect's structures were given the same moves beforehand. The valence-band top and the gap of 8.00 eV are DD-RSH-CAM's by our DFT code for the crystal's own cell, whose atoms were relaxed likewise, but on a k-mesh and with its symmetry kept. That narrowed the gap by 0.01 eV. DD-RSH-CAM's share of exact exchange falls from 100% at short range to 26% at long range, which is the inverse of the crystal's electronic permittivity, and is half way between at 0.3 Å. Where a band edge is made of d levels whose shell isn't full, DD-RSH-CAM's gap can be far too wide: by 1 to 3 eV in the monoxides from MnO to NiO (Liu et al., 2020, J. Phys.: Condens. Matter 32, 015502). In our tests it is 0.7 eV too wide in TiO₂, whose shell is empty, and in LiCoO₂, whose cobalt has no moment, it is 6.5 eV where HSE06 gives 4.2.", "At each structure's end our DFT code searched for a lower electronic state, with the net spin free. The atoms were held in that search, so it can miss a state that is lower only once they have moved. At a charge of +2 the state that counts is that search's, with opposed moments and no net spin, and lies 3.61 eV below the state with no net spin from which the search began, which is part of its gain on relaxing. At a charge of −4 the state that counts is that search's, with six unpaired electrons, and lies 4.50 eV below the state with no net spin from which the search began, which is part of its gain on relaxing.", "At a charge of +1 the defect was also relaxed from the structure and spin that it has in HSE06, which gave no clearly lower state that it holds tightly.", "With r²SCAN, VASP also relaxed the states that are stable or nearly so in a larger supercell, of 252 atoms whose images lie 14.5 Å apart, and corrected them likewise. That changed their energies by −0.01 eV at +2, −0.04 eV at +1, −0.04 eV at 0, −0.02 eV at −1 and +0.01 eV at −2. DD-RSH-CAM wasn't run in that cell, and its energies at those charges are given the same changes. Any other charge takes the change of the nearest one that was repeated.", "As the Fermi level rises through the gap, the defect's charge seems to go from +2 to +1, then −1, then −2, then −4. (+2/+1) lies 0.50 eV above the valence-band top and 7.50 eV below the conduction-band bottom. (+1/−1) lies 1.60 eV above the valence-band top and 6.40 eV below the conduction-band bottom. It takes more than one electron at once (negative U), and there the charge 0 lies 0.37 eV higher. (−1/−2) lies 5.07 eV above the valence-band top and 2.92 eV below the conduction-band bottom. (−2/−4) isn't settled: at a charge of −3, a further hole may well be held like the one before it, but this method can't show by how much. Whatever that state's energy, the charges −2 and −4 cross 7.52 eV above the valence-band top and 0.47 eV below the conduction-band bottom. The charge of −2 may not be stable at all, since the state at a charge of −3 may lie lower.", "Counting from the valence-band top, the study from r²SCAN's energies, in HSE06's gap of 6.4 eV, has (+2/+1) at 0.36 eV; (+1/0) at 0.87 eV; (0/−1) at 1.88 eV; (−1/−2) at 4.78 eV. That puts (+2/+1) 6.09 eV, (+1/0) 5.58 eV, (0/−1) 4.57 eV and (−1/−2) 1.67 eV below HSE06's conduction-band bottom.", "At a charge of +1, with one unpaired electron and 59% of the atoms' spin on one Cr, it has 6 O at 1.94 to 2.27 Å, where Zr had 8 O at 2.15 to 2.26 Å (of which 2 O are now 2.70 Å away), and lies 0.3 Å off the site. At a charge of −1, with three unpaired electrons and 95% of the atoms' spin on one Cr, it has 6 O at 1.97 to 2.23 Å, where Zr had 8 O at 2.15 to 2.26 Å (of which 2 O are now 2.78 Å away), and lies 0.4 Å off the site. At a charge of −2, with four unpaired electrons and 93% of the atoms' spin on one Cr, it has 8 O at 2.16 to 2.47 Å, where Zr had 8 O at 2.15 to 2.26 Å. At a charge of −4, with six unpaired electrons and 62% of the atoms' spin on one Cr, it has 8 O at 2.14 to 2.51 Å, where Zr had 8 O at 2.15 to 2.26 Å.", "The defect's own relaxation in DD-RSH-CAM gained 3.74 eV at +2, 1.37 eV at +1, 0.03 eV at 0, 0.02 eV at −1, 0.04 eV at −2 and 6.18 eV at −4.", "At a charge of −2 the defect can capture a hole from the valence-band top, which frees 5.07 eV. The atoms then move, by 3.4 amu^½ Å in mass-weighted distance, and give 1.55 eV to phonons, so the emission peaks at 3.53 eV. Of that relaxation, 0.35 eV is the correction for the cell's size, mostly for the ions' polarisation beyond it. The motion and its forces are only those within the cell. By the forces that set off that motion, the phonons' mean energy is 63 meV, and so the Huang–Rhys factor is 25. That makes the band 0.73 eV wide at half its height in the cold, and 0.80 eV at 300 K. The two states' parabolas cross 2.0 eV up, which is the classical barrier to capture without light. Any error in DD-RSH-CAM's gap passes into these energies. Stiff modes rule the phonons' mean energy, so the Huang–Rhys factor is a lower bound. This isn't the light of a transition within Cr's own d or f shells, which wasn't calculated. This hybrid's light, as it's calculated here, wasn't checked against measurement.", "At a charge of 0 and −2 at least one starting structure didn't settle, or moved atoms too far out for this cell, and is left out. Where Cr has a partly filled d or f shell, its levels are less sure, since its starting structures and spins come from semilocal functionals, and a hybrid too can misplace such a shell.", "In the study in r²SCAN, the last hole at a charge of +2 is bound hardly more deeply, if at all, than one that traps itself in the perfect crystal, which gains 0.32 eV with its self-interaction avoided. So it may belong or pass to the host, and that charge may not be stable.", "The search can miss holes that are trapped on separate anions, and the hybrid was given a further start for them only where its notes say so, on one choice of atoms. So a state with several holes may lie lower than any here, by some tenths of an eV or more, which would move or add levels on the valence band's side."]}, "run_times": ["HSE06 single point, with a search for lower states, in our DFT code, 2 runs (96 atoms): 385 to 1,043 s each on 8 vCPUs (AMD EPYC, Intel Xeon).", "HSE06 relaxation, with a search for lower states, in our DFT code, 11 runs (96 atoms): 219 to 8,732 s each on 8 vCPUs (AMD EPYC, Intel Xeon).", "HSE06 band edges of the host in our DFT code (12 atoms): 14 s on 16 vCPUs (AMD EPYC).", "HSE06 relaxation of the host's own cell in our DFT code (12 atoms): 37 s on 8 vCPUs (Intel Xeon).", "HSE06 band edges of the host in our DFT code (12 atoms): 145 s on 8 vCPUs (Intel Xeon).", "DD-RSH-CAM single point, with a search for lower states, in our DFT code, 2 runs (96 atoms): 680 to 2,271 s each on 8 vCPUs (AMD EPYC, Intel Xeon).", "DD-RSH-CAM relaxation, with a search for lower states, in our DFT code, 10 runs (96 atoms): 500 to 14,166 s each on 8 vCPUs (AMD EPYC, Intel Xeon).", "DD-RSH-CAM band edges of the host in our DFT code (12 atoms): 18 s on 16 vCPUs (AMD EPYC).", "DD-RSH-CAM relaxation of the host's own cell in our DFT code (12 atoms): 68 s on 8 vCPUs (AMD EPYC).", "DD-RSH-CAM band edges of the host in our DFT code (12 atoms): 216 s on 8 vCPUs (Intel Xeon).", "HSE06 single point of a reference in our DFT code, 2 runs (2 atoms): 29 to 41 s each on 8 vCPUs (AMD EPYC).", "r²SCAN single point, with a search for lower states, in our DFT code, 6 runs (96 atoms): 43 to 136 s each on 8 vCPUs (AMD EPYC).", "r²SCAN single point of a reference in our DFT code, 2 runs (2 atoms): 8 s each on 8 vCPUs (AMD EPYC).", "G₀W₀ of the host in our DFT code (12 atoms): 8 s on 16 vCPUs (AMD EPYC).", "G₀W₀ of a doped supercell in our DFT code (96 atoms): 264 s on 16 vCPUs (Intel Xeon)."]}